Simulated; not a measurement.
{"film": "hydrogenated amorphous silicon carbide (SiC:H) with 42% H", "guest": "Cd", "method": "Plane-wave PAW DFT in our DFT code, at Γ, in fixed periodic cells with one added atom of the guest. Many starts were proposed by a learned potential, and r²SCAN found every structure here, with a cutoff of 330 eV, coarse grids and a held total spin. Energies are single points at those structures, with a free spin and the program's search for lower electronic states, in r²SCAN, r²SCAN+rVV10 and PBEsol at 570 eV, and in HSE06 and DD-PBE0 at 510 eV. (The cutoffs are smooth, and the program's warnings quote their upper ends, 10% higher.) Another method may prefer another site, spin or path than r²SCAN's. DD-PBE0 is PBE0 with 1/ε∞ of exact exchange, here 0.24. A full shell with a wide gap was tested for a magnetic state only in r²SCAN. There is no spin–orbit coupling, and no thermal or zero-point term. A cell's highest filled and lowest empty Kohn–Sham levels are given where they lie at the guest, shifted for its images, which can put them outside the gap.", "cells": "The film is modelled by 5 periodic cells, with no surface, which were chosen from 12 for a low energy and a wide gap. Each was built from chosen groups, with no dangling bond, by Wooten, Winer and Weaire's bond switching on our own rough springs, at a chosen 1.95 g/cm³, so its chemistry is assumed, and a deposited film has more defects. The learned potential PET-MAD-S 1.6 then relaxed each, with or without a brief anneal, and kept whichever of 70 or more local disturbances lowered it, and r²SCAN+rVV10 relaxed it to zero stress. This record uses 3 of them.", "check_against_measurements": "We found no measured energy of solution or charge level to check these against. Ten ions' bonds in silica, two silicate glasses and As₂Se₃ were a mean of 3.7% from those in X-ray absorption, and mostly too long, which missed our mark of 3%. The measured ions have compensating charges nearby, which these lack, and six are in a glass of another composition.", "known_errors": "Cells scatter by a median 0.14 eV, and in 10 trials another seed's first search moved the stablest energy by a mean of 0.15 eV (each about 6% of a typical one), and at worst by 0.65 eV. In cells four times as large, 9 energies at charge +1 moved by a mean of 0.02 eV (about 1%), 16 at +2 by 0.10 eV (2%), and 10 at higher charges by 0.25 eV (5%), and at worst by 0.53 eV. About a tenth of charged sites have a potential that is centred away from the guest, and can be further off. VASP's r²SCAN, at the same structures, differed from 21 energies of solution by a mean of 0.04 eV (1.5%). A search twice as hard found a site over 0.1 eV lower for 16 of 81 charges, and ended that much higher for 3. Real films have rarer and deeper sites, and other defects, than a few small cells do, and their density may differ.", "film_alone": {"atoms_in_a_cell": {"Si": 40, "C": 44, "H": 60}, "density_g_per_cm3": 1.98, "r²SCAN_permittivity_at_Γ_as_a_median_of_three_cells": {"static": 5.76, "optical": 4.25}, "gap_at_Γ_eV": {"r²SCAN": 3.09, "r²SCAN+rVV10": 3.06, "PBEsol": 2.67, "HSE06": 3.7, "DD-PBE0": 4.37}}, "definitions": "An energy of solution is that of moving one atom from its own crystal (hcp Cd, relaxed in each semilocal method on a dense mesh), or from the vacuum, to the lowest site found in a cell. Any electrons go to or from the middle of that method's gap. A real contact sets another Fermi level, and each eV higher adds the charge × 1 eV, so a negative energy needn't mean that the metal dissolves. A charge is the whole cell's, and needn't be the guest's oxidation state. Its images are corrected by Kumagai and Oba's scheme. Charges from 0 to +2 were tried. A learned potential relaxed over 100 starts in a cell, in its voids and its bonds, and at each charge r²SCAN relaxed the lowest few and some others. In cell 2 r²SCAN also started from low sites found there for Ag. The guest replaces no atom, so a slow reaction with the film could end lower. A charge has values only if r²SCAN leaves no loose electron, hole or spin in the film in at least half of the cells, though the film's own bonds may take up or give a pair of electrons. A level under 0 or over the gap lies in a band. Two of the film's atoms count as bonded up to 0.33 Å over their covalent radii's sum, unless both are Si, Ge, B or P and they share two or more N, O or C neighbours. A bond is listed as broken or made only if their distance also changes by over 0.5 Å, and a metal's contacts with metals, Si or Ge aren't listed.", "stablest_charge_at_mid-gap": {"r²SCAN": "0", "r²SCAN+rVV10": "0", "PBEsol": "0", "HSE06": "0", "DD-PBE0": "0"}, "its_mean_energy_of_solution_eV": {"from_its_crystal": {"r²SCAN": 1.19, "r²SCAN+rVV10": 1.08, "PBEsol": 1.21}, "from_the_free_atom": {"r²SCAN": 0.12, "r²SCAN+rVV10": -0.25, "PBEsol": 0.02, "HSE06": 0.48, "DD-PBE0": 0.47}}, "mean_charge_levels_over_the_valence_edge_eV": {"r²SCAN": {"+1/0": 0.1}, "r²SCAN+rVV10": {"+1/0": 0.08}, "PBEsol": {"+1/0": -0.07}, "HSE06": {"+1/0": 0.42}, "DD-PBE0": {"+1/0": 0.74}}, "methods_agree_on": {"the_stablest_charge": true, "the_sign_from_its_crystal": true, "the_sign_from_the_free_atom": false}, "by_charge": {"0": {"mean_from_its_crystal_eV": {"r²SCAN": 1.19, "r²SCAN+rVV10": 1.08, "PBEsol": 1.21}, "mean_from_the_free_atom_eV": {"r²SCAN": 0.12, "r²SCAN+rVV10": -0.25, "PBEsol": 0.02, "HSE06": 0.48, "DD-PBE0": 0.47}, "r²SCAN_lowest_sites": {"cell 1": {"from_its_crystal_eV": 1.34, "film's_bonds_changed": "none", "neighbours_Å": "H 2.32", "cell's_moment_μB": 0, "atoms_within_3.6_Å_of_the_guest_xyz": "H 0.19 1.04 -2.07; H -0.03 -2.34 1.02; H 0.00 2.80 0.16; H -0.56 -2.00 -1.93; H 1.76 1.48 1.71; H 2.39 -0.16 -1.62; H -0.06 1.79 2.28; H -2.09 1.13 -1.80; H 2.59 -1.42 0.76; H -1.55 2.61 -0.56; H 0.91 -1.11 -2.86; C -1.00 -2.73 1.35; H 2.95 1.15 -0.57; C -0.61 3.16 -0.67; C -2.71 -0.23 1.90; Si -1.48 -1.39 2.66; Si 0.22 2.51 -2.31; H 1.69 -3.00 -0.06; C 3.18 0.58 -1.48; C 0.09 -0.76 3.48"}, "cell 2": {"from_its_crystal_eV": 1.15, "film's_bonds_changed": {"broken": {"Si–C": 3, "Si–H": 1, "C–H": 1}, "made": {"Si–Si": 1, "Si–C": 1, "Si–H": 1, "C–H": 1}}, "neighbours_Å": "C 2.14, C 2.16", "cell's_moment_μB": 0, "atoms_within_3.6_Å_of_the_guest_xyz": "C -1.66 1.22 -0.58; C 1.69 -1.34 -0.03; H 1.57 0.33 -2.09; H 2.13 1.33 1.03; H 0.31 1.90 1.93; Si 2.54 -0.05 -1.02; H 2.08 -1.51 0.97; H 1.47 -2.29 -0.52; Si -2.75 -0.26 -0.79; H 0.61 2.72 -0.93; C 2.65 1.47 0.09; H 0.02 -2.47 1.80; C -2.09 -1.93 -1.38; H 0.42 -1.88 -2.52; H -1.39 -1.84 -2.20; Si -1.05 1.73 2.54; H 2.25 2.36 -0.40; Si -2.12 -1.23 2.21; C -1.04 -2.71 1.71; Si -1.47 2.38 -1.98; C -1.10 -0.02 3.27; Si -2.34 2.47 0.70; C -3.31 -0.67 0.90; Si -1.56 -3.17 -0.05"}, "cell 3": {"from_its_crystal_eV": 1.08, "film's_bonds_changed": "none", "neighbours_Å": "none (the nearest is H at 2.54)", "cell's_moment_μB": 0, "atoms_within_3.6_Å_of_the_guest_xyz": "H -1.20 -2.24 0.03; H 0.79 2.31 -0.91; H 1.00 -2.33 -1.10; H 0.71 -1.52 2.20; H -1.23 0.59 2.67; H -1.87 -1.69 -1.62; H 0.30 2.97 0.57; H 2.46 0.27 1.84; H -1.55 2.26 -1.48; H 2.86 1.16 -1.02; H -1.92 -0.30 -2.70; C 0.60 3.27 -0.44; H 0.52 -1.02 -3.27; H -3.47 0.51 -0.60; H -1.89 -2.14 2.13; H 2.56 -2.47 0.40"}}}, "+1": {"mean_from_its_crystal_eV": {"r²SCAN": 2.64, "r²SCAN+rVV10": 2.53, "PBEsol": 2.62}, "mean_from_the_free_atom_eV": {"r²SCAN": 1.57, "r²SCAN+rVV10": 1.2, "PBEsol": 1.42, "HSE06": 1.91, "DD-PBE0": 1.91}, "r²SCAN_lowest_sites": {"cell 1": {"from_its_crystal_eV": 2.74, "charge_correction_in_that_eV": 0.27, "film's_bonds_changed": "none", "neighbours_Å": "H 2.04, H 2.08, H 2.28", "cell's_moment_μB": 1.0, "guest's_Hirshfeld_moment_μB": 0.49, "lowest_empty_level": {"over_the_film's_valence_edge_eV": 0.23, "share_on_the_guest": 0.36}, "atoms_within_3.6_Å_of_the_guest_xyz": "H 1.06 -0.02 -1.74; H 1.00 0.64 1.70; H 1.16 1.93 -0.36; H -1.04 -0.06 2.40; H -2.35 -1.22 0.07; H -1.05 1.44 -1.97; H -1.42 2.36 0.16; H 0.72 -2.28 1.39; H 2.74 -0.37 0.30; H -2.69 1.12 0.13; Si 1.14 0.95 -2.93; C -2.49 2.18 0.00; C -1.14 -0.96 3.00; H -1.64 -1.71 2.38; C -0.54 1.71 -2.89; Si 2.36 0.50 2.43; H 2.93 -1.44 -1.08; H 0.85 -2.09 -2.65; H 0.53 3.04 1.60; H -2.28 -0.13 -2.71; C 3.29 -0.59 1.22"}, "cell 2": {"from_its_crystal_eV": 2.78, "charge_correction_in_that_eV": 0.28, "film's_bonds_changed": {"broken": {"Si–C": 2, "Si–H": 1}, "made": {"Si–Si": 1, "C–H": 1}}, "neighbours_Å": "H 1.96, H 1.98, Si 2.51", "cell's_moment_μB": 1.0, "guest's_Hirshfeld_moment_μB": 0.03, "lowest_empty_level": {"over_the_film's_valence_edge_eV": 0.54, "share_on_the_guest": 0.04}, "atoms_within_3.6_Å_of_the_guest_xyz": "H -0.86 0.72 -1.60; H -0.63 -1.70 0.79; H 1.48 -0.78 -1.73; H -0.23 -0.79 2.31; Si 2.44 0.43 0.44; H -2.65 0.50 0.08; H 0.08 2.80 0.65; Si 0.14 1.07 -2.74; C 1.36 -0.39 -2.74; H 0.91 -2.57 -1.45; C 0.67 -1.11 2.84; H -1.05 2.30 1.90; H 1.10 -1.95 2.31; Si -0.25 -3.17 0.59; Si 1.83 0.36 2.67; C -0.89 3.02 1.09; H 0.91 1.52 2.83; C 1.25 -3.14 -0.58; H -2.16 0.49 2.71; H -1.67 2.74 -1.51; C -3.27 1.40 0.10"}, "cell 3": {"from_its_crystal_eV": 2.4, "charge_correction_in_that_eV": 0.14, "film's_bonds_changed": "none", "neighbours_Å": "none (the nearest is H at 2.53)", "cell's_moment_μB": 1.0, "highest_filled_level": {"over_the_film's_valence_edge_eV": -0.43, "share_on_the_guest": 0.51}, "atoms_within_3.6_Å_of_the_guest_xyz": "H -1.16 -2.25 0.01; H 0.84 2.28 -0.91; H 0.79 -1.54 2.19; H 1.04 -2.34 -1.10; H -1.20 0.56 2.65; H -1.83 -1.72 -1.64; H 0.34 2.96 0.57; H -1.51 2.23 -1.49; H 2.50 0.24 1.84; H 2.89 1.14 -1.03; H -1.89 -0.33 -2.72; C 0.64 3.25 -0.44; H 0.56 -1.04 -3.28; H -3.43 0.49 -0.63; H -1.85 -2.18 2.11"}}}}, "charges_with_no_value": {"+2": "In r²SCAN a hole lies in the film, or in a new bond between its anions, in most or all of the cells."}, "doubts": ["Some of these results are doubtful; see the notes after them."], "notes_on_the_results": {"doubts": ["No lower charge than the stablest was tried.", "At charge +1 in cell 3, in r²SCAN, r²SCAN+rVV10, PBEsol and HSE06, a hole lies in the film, or in a new bond between its anions.", "At charge +1 in cell 3, in DD-PBE0, much of the spin lies in the film, away from the guest."]}, "run_times": ["the guest's starting places, by geometry alone, 3 runs: 18 to 20 s each on 4 vCPUs (AMD EPYC 9755).", "relaxations with a learned potential, and not DFT, 18 runs (145 atoms): 2 to 25 s each on one shared H100.", "relaxations at each charge, in r²SCAN at the searches' cutoff, in our DFT code, 3 runs (145 atoms): 42 to 57 s each on one H100.", "single points in r²SCAN, then r²SCAN+rVV10, then PBEsol, with the search for lower states, in our DFT code, 9 runs (144 to 145 atoms): 31 to 325 s each on 8 vCPUs (AMD EPYC, AMD EPYC 9755).", "single points in HSE06, then DD-PBE0, with the search for lower states, in our DFT code, 3 runs (144 atoms): 13 to 19 s each on one H200.", "relaxations of the film with the guest taken out, in r²SCAN at the searches' cutoff, in our DFT code, 4 runs (144 atoms): 79 to 164 s each on 4 vCPUs (AMD EPYC 9755).", "single points in HSE06, then DD-PBE0, with the search for lower states, in our DFT code, 6 runs (145 atoms): 14 to 37 s each on one H100.", "relaxations at each charge, in r²SCAN at the searches' cutoff, in our DFT code, 3 runs (145 atoms): 58 to 194 s each on 4 vCPUs (AMD EPYC 9755).", "single points in r²SCAN, with the search for lower states, in our DFT code, 2 runs (144 atoms): 247 to 267 s each on 8 vCPUs (AMD EPYC 9755).", "the free atom in r²SCAN, in our DFT code (1 atoms): 21 s on 8 vCPUs (AMD EPYC).", "the free atom in r²SCAN+rVV10, in our DFT code (1 atoms): 33 s on 8 vCPUs (AMD EPYC).", "the free atom in PBEsol, in our DFT code (1 atoms): 8 s on 8 vCPUs (AMD EPYC).", "the free atom in HSE06, in our DFT code (1 atoms): 29 s on 8 vCPUs (AMD EPYC).", "the free atom in DD-PBE0, in our DFT code (1 atoms): 35 s on 8 vCPUs (AMD EPYC).", "the guest's own crystal, relaxed in r²SCAN, in our DFT code (2 atoms): 21 s on 8 vCPUs (AMD EPYC).", "the guest's own crystal, relaxed in r²SCAN+rVV10, in our DFT code (2 atoms): 26 s on 8 vCPUs (AMD EPYC).", "the guest's own crystal, relaxed in PBEsol, in our DFT code (2 atoms): 16 s on 8 vCPUs (AMD EPYC)."]}